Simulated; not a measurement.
{"formula": "KAgO", "space_group": "I4/mmm", "property": "point defect", "of": {"defect": "Sr on Ag's site"}, "method": {"name": "DD-RSH-CAM supercell at one k-point, with the atoms held where r²SCAN left them after a search in PBEsol, and corrected for its size", "program": "VASP 6.6.1, with our DFT code for the band gap and the permittivities, and pydefect 0.10.1 for the correction", "known_error": "Seventeen donors' levels were 0.19 eV from measured ones on average, but the six deeper than 0.1 eV were 0.4 off and the worst 1.7."}, "notes": ["Charges from +1 to −1 were calculated, in a supercell of 48 atoms whose images lie 10.9 Å apart. There, at one mean-value k-point, away from Γ, VASP relaxed eight defect structures with PBEsol, and then, with r²SCAN, the best at each charge that the defect held. A relaxation stops, often at its first step in the second functional, once it is predicted to gain under 4 meV more in the first or 8 meV in the second, and that gain is counted. One that runs out of steps may have up to 50 meV left. The size correction (after Kumagai and Oba) uses a static permittivity of 5.0 to 6.3 by axis.", "Only the nearest neighbours are listed, so longer bonds may be left out.", "In our tests on nine oxides of Zn, Cd or main-group metals, DD-RSH-CAM's gap was always wider than the measured one, by 0.7 eV on average. So this gap may be too wide, and levels may lie nearer one edge or both than is given.", "The remaining notes are on the crystal's structure and ground state.", "r²SCAN puts Cu's and Ag's filled d levels too high, so such a compound's gap is typically 0.8 to 1.5 eV too narrow, and can close."], "caution": "Some of these results are doubtful; see the notes after them.", "values": {"host_band_gap_eV": 4.25, "stable_charges": [1, 0], "further_charges_may_be_stable": true, "transition_levels": [{"charges": "+1/0", "above_valence_band_eV": 3.51, "below_conduction_band_eV": 0.74}]}, "structure": {"cell": {"a": 9.837, "c": 5.447}, "sites": [["K", "8i", 0.3213, 0, 0], ["Ag", "8h", 0.3513, 0.3513, 0], ["O", "8j", 0.2049, 0.5, 0]], "relaxed_in": "r²SCAN", "starting_structure": "a measured one from the Crystallography Open Database"}, "ground_state": {"method": "r²SCAN", "program": "our DFT code", "energy_above_hull_meV_per_atom": 0, "magnetic_order": "none"}, "notes_on_the_results": {"notes": ["VASP then ran DD-RSH-CAM on three of the defect's structures and on the perfect cell, with the atoms held. Those are the states that were stable in r²SCAN or might become so, and the hybrid hasn't tested any other charge. The valence-band top is the perfect cell's highest level, moved by r²SCAN's step from its k-point to the true top, and the gap of 4.3 eV is DD-RSH-CAM's by our DFT code. DD-RSH-CAM's share of exact exchange falls from 100% at short range to 27% at long range, which is the inverse of the crystal's electronic permittivity, and is half way between at 0.4 Å.", "A charge of −1 isn't counted, since its last carriers may belong to the host, and stay near the defect only in so small a cell. But it may be a real state of the defect.", "As the Fermi level rises through the gap, the defect's charge seems to go from +1 to 0, then −1. (+1/0) lies 3.51 eV above the valence-band top and 0.74 eV below the conduction-band bottom. (0/−1) isn't settled, and came out 4.12 eV above the valence-band top and 0.13 eV below the conduction-band bottom.", "Counting from the valence-band top, the study from r²SCAN's energies, in HSE06's gap of 2.9 eV, has (+1/0) at 2.53 eV. That puts (+1/0) 0.40 eV below HSE06's conduction-band bottom. Not all of that study's levels are settled.", "At a charge of +1, it has 2 O at 2.24 Å, where Ag had 2 O at 2.05 Å, and lies 0.9 Å off the site. At a charge of 0, with one unpaired electron and 37% of the atoms' spin on one Sr, two Ag and two O, it has 2 O at 2.28 Å, where Ag had 2 O at 2.05 Å, and lies 0.5 Å off the site. At a charge of −1, it has 2 O at 2.30 Å, where Ag had 2 O at 2.05 Å, and lies 0.3 Å off the site.", "At a charge of −1 the extra electrons spread widely from each of the search's usual starting structures that settled in PBEsol, whose conduction band lies too low. So two distorted starting structures were relaxed again at a k-point where that band lies 0.26 eV higher. The lowest structure that kept those electrons localised gave no such state back at the usual k-point, with its atoms held. A DX centre isn't ruled out."]}, "run_times": {"this_property": ["Our DFT code, r²SCAN DFPT permittivity and Born charges with their ground state (12 atoms, 81 k-points, further k-points of its own for the field's response): 11 s on 16 vCPUs (AMD EPYC).", "Our DFT code, RPA@r²SCAN dielectric matrix at one q-point with its ground state (12 atoms, 3 k-points, 1,099 empty bands, 150 eV screening cutoff): 46 s on 16 vCPUs (Intel Xeon).", "Our DFT code, DD-RSH-CAM single point (12 atoms, 45 k-points): 46 s on 16 vCPUs (Intel Xeon).", "Our DFT code, DD-RSH-CAM's screened stand-in single point with band energies (12 atoms, 45 k-points, bands at 2 k-points): 2.5 min on 16 vCPUs (Intel Xeon).", "Our DFT code, r²SCAN single point (12 atoms, 45 k-points): 5 s on 4 vCPUs (Intel Xeon).", "Our DFT code, HSE06 single point with band energies (12 atoms, 45 k-points, bands at 2 k-points): 47 s on 16 vCPUs (Intel Xeon).", "Our DFT code, r²SCAN single point with band energies (12 atoms, 81 k-points, bands at 4 k-points): 7 s on 4 vCPUs (Intel Xeon).", "Our DFT code, r²SCAN DFPT Γ-point phonons, permittivity and Born charges with their ground state (12 atoms, 81 k-points, further k-points of its own for the field's response): 36 s on 16 vCPUs (AMD EPYC).", "pydefect, finite-size charge corrections, 10 runs: 2 to 3 s each on 4 vCPUs (Intel Xeon), summing to 22 s.", "Its runs, timed or not, include those on the perfect crystal, and the semilocal search for the defect's structures."]}}